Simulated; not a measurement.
{"formula": "CuMg4Al9Si9O36", "space_group": "P2", "property": "band gap", "method": {"name": "HSE06, without phonons or spin–orbit coupling, but for the values that name the coupling", "program": "dft", "known_error": "In our tests on crystals other than halides to which it gave 4 to 6 eV, HSE06 missed 14 measured band gaps by 0.4 eV on average, nearly always too narrow, and 28 edges of absorption by as much, either way."}, "notes": ["Coordinates of k are in the reciprocal axes of the conventional cell.", "The remaining notes are on the crystal's structure and ground state.", "r²SCAN binds monovalent Cu in oxides too weakly against divalent Cu and the metal, by about 0.1 eV for each Cu atom in our test against measurement. So it makes Cu₂O unstable against CuO and Cu, though the real one is stable."], "values": {"band_gap_eV": 4.35, "gap_type": "direct", "valence_top_at": "Γ", "conduction_bottom_at": "Γ", "least_direct_gap_eV": 4.35, "band_gap_with_spin_orbit_eV": 4.32}, "structure": {"cell": {"a": 9.725, "b": 9.417, "c": 9.75, "beta": 119.55}, "sites": [["Cu", "1a", 0, -0.0159, 0], ["Mg", "2e", 0.3398, 0.7351, 0.6769], ["Mg", "2e", 0.3415, 0.2375, 0.6793], ["Al", "1b", 0, 0.2357, 0.5], ["Al", "1b", 0, 0.7375, 0.5], ["Al", "1c", 0.5, 0.2387, 0], ["Al", "1d", 0.5, 0.2413, 0.5], ["Al", "1d", 0.5, 0.7332, 0.5], ["Al", "2e", 0.2576, 0.4868, 0.8923], ["Al", "2e", 0.3541, 0.9868, 0.1014], ["Si", "1c", 0.5, 0.7355, 0], ["Si", "2e", 0.0959, 0.9864, 0.7279], ["Si", "2e", 0.1158, 0.4883, 0.3866], ["Si", "2e", 0.2743, 0.9856, 0.392], ["Si", "2e", 0.3728, 0.4872, 0.2681], ["O", "2e", 0.0598, 0.4968, 0.7551], ["O", "2e", 0.0931, 0.9838, 0.3504], ["O", "2e", 0.1371, 0.1272, 0.6579], ["O", "2e", 0.1389, 0.8449, 0.6594], ["O", "2e", 0.1425, 0.3437, 0.4909], ["O", "2e", 0.147, 0.629, 0.4988], ["O", "2e", 0.1678, 0.9865, 0.9191], ["O", "2e", 0.2466, 0.4893, 0.3311], ["O", "2e", 0.2824, 0.9781, 0.2326], ["O", "2e", 0.2915, 0.4879, 0.0831], ["O", "2e", 0.3469, 0.3421, 0.8592], ["O", "2e", 0.3532, 0.1288, 0.4934], ["O", "2e", 0.354, 0.6404, 0.8721], ["O", "2e", 0.3576, 0.8469, 0.502], ["O", "2e", 0.4673, 0.834, 0.1182], ["O", "2e", 0.4765, 0.1297, 0.1331], ["O", "2e", 0.4838, 0.3471, 0.3462], ["O", "2e", 0.4842, 0.6281, 0.3453]], "relaxed_in": "r²SCAN", "starting_structure": "a calculated one from the Materials Project"}, "ground_state": {"method": "r²SCAN", "program": "dft", "energy_above_hull_meV_per_atom": 36, "band_gap_eV": 2.61, "magnetic_order": "none"}, "notes_on_the_results": {"notes": ["The valence bands are as high at the zone-boundary point k = (0.5, 0.5, −0.5), to within 0.01 eV.", "The gap with spin–orbit coupling is HSE06's, less the 0.03 eV that the coupling takes from the gap in r²SCAN on this structure."]}, "run_times": {"this_property": ["HSE06 single point with band energies (59 atoms, 8 k-points, bands at 4 k-points): 46 s on 32 vCPUs (AMD EPYC).", "r²SCAN+SOC single point with band energies (59 atoms, 16 k-points, with a search for the band edges over many further k-points): 5.9 min on 16 vCPUs (AMD EPYC).", "Together these used 2.0 vCPU-hours.", "Of these, the runs added for a study of the band edges with spin–orbit coupling (methods run: r²SCAN+SOC) used 94 vCPU-minutes.", "A calculation may also rest on runs that weren't added for it."]}}